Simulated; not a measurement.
{"formula": "C11H12Cl2", "space_group": "P-1", "property": "relaxed structure and formation energy", "method": {"name": "r²SCAN+rVV10", "program": "dft", "known_error": "On molecular and organic crystals with hydrogen in our tests, none with a Hubbard U, it put 14 formation energies 0.1 eV per atom below their measured enthalpies, and made volumes 5% too small, on average. Its competing phases and elements may have used any of our builds. Put on one zero, their energies agreed within 0.13 meV per atom in nine of ten, but about one magnetic run in fifty ended in another state."}, "notes": ["A learned potential took the relaxation's first steps, and DFT finished it. No distortion of lower symmetry was looked for, except any that an order of spins or orbitals brings, so the crystal may be unstable against one.", "The hull is built from a list of measured and predicted phases of these elements, in the same method. Most of those were relaxed by a learned potential and then loosely by DFT, which in a few left the potential's cell as it was.", "The formation energy leaves out zero-point energy, which matters with so much hydrogen.", "The cohesive energy is relative to free atoms, and not to free molecules.", "An organic compound can lie far above the hull and still keep, since its bonds change only over high barriers.", "The groups are judged by their atoms' distances, and leave out bonds to metals.", "A label such as C1 counts that element's sites, in the structure's order.", "The formation energy is relative to graphite, H₂ molecules and Cl₂ molecules.", "Our list of phases has no other structure of this formula, so none was compared.", "In a crystal of molecules, the gap in r²SCAN+rVV10 was typically 35 to 45% narrower than by G₀W₀ in our tests."], "values": {"formation_energy_eV_per_atom": 0.12, "energy_above_hull_meV_per_atom": 349, "cohesive_energy_eV_per_atom": 4.5, "band_gap_eV": 4.85, "gap_is_direct": false, "least_direct_gap_eV": 4.87, "density_g_per_cm3": 1.41, "volume_Å3_per_atom": 10.13, "magnetic_order": "none", "covalent_groups_of_non_metals_per_formula_unit": {"C11H12Cl2": 1}, "dimensions_of_bonding": 0, "is_polar": false, "nearest_neighbours_Å": {"C–H": 1.08, "C–C": 1.46, "C–Cl": 1.77}, "neighbours": {"C1, C4, C5, C6, C7 and C8": "2 H at 1.08 to 1.09 Å (115 to 116° apart) and 2 C at 1.48 to 1.53 Å (C–C–C 58 to 59°)", "C2, C9, C10 and C11": "4 C at 1.46 to 1.50 Å", "C3": "2 C at 1.46 and 1.51 Å (61° apart) and 2 Cl at 1.77 Å", "H1, H2, H3, H4, H5, H6, H7, H8, H9, H10, H11 and H12": "1 C at 1.08 to 1.09 Å", "Cl1 and Cl2": "1 C at 1.77 Å"}, "lowest_mixture_of_other_formulas": [{"formula": "CH4", "space_group": "I-43m", "share_of_atoms": 0.5, "formation_energy_eV_per_atom": -0.258, "structure_is_from": "the Materials Project"}, {"formula": "C", "share_of_atoms": 0.34}, {"formula": "HCl", "space_group": "Cmc2_1", "share_of_atoms": 0.16, "formation_energy_eV_per_atom": -0.632, "structure_is_from": "the Materials Project"}], "energy_above_that_mixture_meV_per_atom": 349}, "structure": {"cell": {"a": 6.572, "b": 8.931, "c": 9.368, "alpha": 94.99, "beta": 106.88, "gamma": 102.8}, "sites": [["C", "2i", 0.0012, 0.224, -0.004], ["C", "2i", 0.2051, 0.3097, 0.1215], ["C", "2i", 0.2158, 0.2879, 0.9678], ["C", "2i", 0.2138, 0.023, 0.3816], ["C", "2i", 0.2301, 0.6597, 0.5673], ["C", "2i", 0.2683, 0.4405, 0.2502], ["C", "2i", 0.2721, 0.1567, 0.5117], ["C", "2i", 0.2732, 0.7921, 0.6953], ["C", "2i", 0.3371, 0.2936, 0.2715], ["C", "2i", 0.3409, 0.1803, 0.3769], ["C", "2i", 0.4568, 0.7484, 0.6558], ["H", "2i", 0.0579, 0.9011, 0.0154], ["H", "2i", 0.0433, -0.0175, 0.3106], ["H", "2i", 0.1254, 0.7152, 0.0425], ["H", "2i", 0.1375, 0.459, 0.2925], ["H", "2i", 0.1399, 0.2048, 0.5252], ["H", "2i", 0.1627, 0.6801, 0.4526], ["H", "2i", 0.1758, 0.5413, 0.5854], ["H", "2i", 0.2348, 0.8988, 0.6633], ["H", "2i", 0.2451, 0.7632, 0.7991], ["H", "2i", 0.3015, 0.9331, 0.4004], ["H", "2i", 0.3926, 0.5443, 0.2521], ["H", "2i", 0.3965, 0.1547, 0.6164], ["Cl", "2i", 0.2357, 0.4457, 0.8669], ["Cl", "2i", 0.3602, 0.1548, 0.9227]], "relaxed_in": "r²SCAN+rVV10", "before_relaxation": {"source": "a measured one from the Crystallography Open Database", "space_group": "P-1", "cell": {"a": 6.729, "b": 9.176, "c": 9.49, "alpha": 94.49, "beta": 107.42, "gamma": 103.12}, "sites": [["C", "2i", 0.0051, 0.2267, 0.0017], ["C", "2i", 0.2089, 0.3115, 0.1233], ["C", "2i", 0.2123, 0.2895, 0.9701], ["C", "2i", 0.2171, 0.0339, 0.3831], ["C", "2i", 0.2311, 0.6657, 0.5718], ["C", "2i", 0.2771, 0.4409, 0.2498], ["C", "2i", 0.2815, 0.1646, 0.5121], ["C", "2i", 0.284, 0.7959, 0.6989], ["C", "2i", 0.3426, 0.2965, 0.272], ["C", "2i", 0.3455, 0.1862, 0.3775], ["C", "2i", 0.4568, 0.7474, 0.6572], ["H", "2i", 0.045, 0.883, 0.006], ["H", "2i", 0.065, 0.004, 0.319], ["H", "2i", 0.107, 0.722, 0.031], ["H", "2i", 0.162, 0.46, 0.289], ["H", "2i", 0.167, 0.209, 0.525], ["H", "2i", 0.171, 0.684, 0.473], ["H", "2i", 0.175, 0.56, 0.591], ["H", "2i", 0.253, 0.891, 0.672], ["H", "2i", 0.261, 0.77, 0.79], ["H", "2i", 0.299, 0.956, 0.4], ["H", "2i", 0.389, 0.53, 0.247], ["H", "2i", 0.393, 0.163, 0.605], ["Cl", "2i", 0.2269, 0.443, 0.8703], ["Cl", "2i", 0.3496, 0.1616, 0.9219]]}}, "measured": ["Measured at an unlisted temperature: a = 6.729 Å, b = 9.176 Å, c = 9.490 Å, α = 94.49°, β = 107.42° and γ = 103.12° (Lukin et al., Acta Crystallographica B, 1993; COD 2100993). The relaxed volume is 5.8% smaller. In the measured cell, the relaxed fractional coordinates put every atom but H within 0.11 Å of its measured place, and every H within 0.22 Å. A measured place of H is often rough, above all where it was found with X-rays, which hardly see H and put it too near the atom that it is bonded to."], "notes_on_the_results": {"notes": ["Its volume ends 6% smaller than in the measured structure from which it began. The calculation leaves out thermal and zero-point expansion.", "The strongest bonds, judged by their lengths, form separate C₁₁H₁₂Cl₂ groups, and the shortest contact between those is H–H at 2.08 Å. Between atoms other than H it is C–C at 3.50 Å.", "No moments survive from a start with parallel spins.", "The band gap is indirect, from the zone-boundary point k = (0.5, 0, −0.5) to a point near k = (0.21, 0.33, −0.4). The least direct gap lies at a point near k = (0.31, 0.35, −0.23). Here k is in the reciprocal axes of the conventional cell."]}, "run_times": {"relaxation_and_ground_state": ["The learned potential PET-MAD, first guess at the structure, which DFT may not use (50 atoms): 26 s on 4 vCPUs (AMD EPYC).", "r²SCAN+rVV10 single point (50 atoms, 18 k-points, spin-polarised): 22 s on 16 vCPUs (Intel Xeon).", "r²SCAN+rVV10 relaxation, 2 runs (50 atoms): 42 s (18 k-points, 13 steps) and 43 s (90 k-points, 2 steps) on 16 vCPUs (Intel Xeon).", "r²SCAN+rVV10 single point with band energies, 3 runs (50 atoms, 24 k-points): from 13 s (bands at 37 k-points) to 25 s (bands at 92 k-points) on 16 vCPUs (Intel Xeon), summing to 53 s.", "Together these used 44 vCPU-minutes."]}}